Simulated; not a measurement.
{"formula": "Sc3ZrRh4", "space_group": "R-3m", "property": "plasma frequency and Fermi velocity", "method": {"name": "r²SCAN", "program": "The DFT code and BoltzTraP2 26.3.1", "known_error": "In our tests on 28 metals, its plasma frequencies missed the measured ones by 13% in the median and were mostly too high, most of all in the magnets Fe and FeSn, at 1.7 and 2.6 times the measured."}, "notes": ["BoltzTraP2 interpolated the bands from 2891 irreducible k-points. The sums over the Fermi surface are at 300 K, without spin–orbit coupling. The plasma frequency is Drude's, unscreened. All electrons are taken to have one mean free path λ, which isn't calculated. Correlations that make electrons heavier are left out."], "values": {"plasma_frequency_eV": 4.88, "rms_fermi_velocity_1e5_m_per_s": 4.84, "resistivity_times_mean_free_path_1e-16_ohm_m2": 11.1, "lowest_plasma_frequency_eV": 4.82, "highest_plasma_frequency_eV": 4.91, "resistivity_times_mean_free_path_along_best_axis_1e-16_ohm_m2": 11.0, "resistivity_times_mean_free_path_along_worst_axis_1e-16_ohm_m2": 11.2}, "structure": {"cell": {"a": 4.574, "c": 22.395}, "sites": [["Sc", "3a", 0, 0, 0], ["Sc", "6c", 0, 0, 0.252], ["Zr", "3b", 0, 0, 0.5], ["Rh", "6c", 0, 0, 0.1262], ["Rh", "6c", 0, 0, 0.3761]], "relaxed_in": "r²SCAN", "starting_structure": "a calculated one from the Alexandria database"}, "ground_state": {"method": "r²SCAN", "program": "dft", "energy_above_hull_meV_per_atom": 14, "magnetic_order": "none"}, "notes_on_the_results": {"notes": ["The plasma frequency is 4.91 eV in the ab plane and 4.82 along c, with a root mean square of 4.88. On their own k-mesh, these sums have 0.66 states per eV and atom at the Fermi level.", "The resistivity times λ is 11.0 × 10⁻¹⁶ Ω m² in the ab plane and 11.2 along c, with a harmonic mean of 11.1."]}, "run_times": {"this_property": ["r²SCAN single point with band energies, 2 runs (8 atoms, 392 k-points): 15 s (bands at 58 k-points) and 17 s (bands at 144 k-points) on 4 vCPUs (AMD EPYC).", "r²SCAN single point with band energies, 9 runs (8 atoms, 392 k-points): from 9 s (bands at 396 k-points) to 20 s (bands at 964 k-points) on 16 vCPUs (AMD EPYC), summing to 2.3 min.", "BoltzTraP2, band interpolation and Boltzmann transport, 5 runs (8 atoms): from 6 s (4 bands, 58 irreducible k-points) to 58 s (5 bands, 2,891 irreducible k-points) on 4 vCPUs (AMD EPYC), summing to 92 s.", "Together these used 45 vCPU-minutes."]}}